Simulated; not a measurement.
{"formula": "La2InGe2", "space_group": "P4/mbm", "property": "surface energy and work function", "of": {"face": "(2 1 0)", "terminations": ["In, with Ge at 0.40 Å beneath it as cut", "Ge, with Ge at 0.14 Å and La at 0.70 Å beneath it as cut"]}, "method": {"name": "r²SCAN on a slab", "program": "dft", "known_error": "In our r²SCAN tests, work functions were 0.2 eV too low on average and up to 0.7 (37 faces of 16 crystals), and five elements' mean surface energies within 21% of measurement; compounds' are untested."}, "notes": ["The surface stress is rough: in our test on one face of a metal, it went from 0.8 to 1.9 N/m with the mesh and the thickness.", "The cut breaks 10.4 La–Ge (3.15 to 3.23 Å), 10.4 La–In (3.60 Å), 9.1 La–La (3.96 to 4.01 Å), 7.8 In–Ge (3.10 Å) and 1.3 Ge–Ge (2.52 Å) bonds per nm², for the two new faces together.", "The slab's two sides differ, so its energy and stress are their means, and any pair of numbers is in the order of the terminations.", "The slab is bare and stoichiometric. A learned potential (PET-OMat) chose its cut and starting positions, from which r²SCAN relaxed it, with its middle held. A reconstruction may have been missed, and no other thickness was tried."], "caution": "The crystal's structure or ground state is in some doubt; see the notes after the results.", "structure": {"cell": {"a": 7.727, "c": 4.446}, "sites": [["La", "4g", 0.181, 0.681, 0], ["In", "2b", 0, 0, 0.5], ["Ge", "4h", 0.3849, 0.8849, 0.5]], "relaxed_in": "r²SCAN", "starting_structure": "a calculated one from the Materials Project", "slab": {"atoms": 30, "thickness_A": 10.4, "surface_cell": {"a": 4.45, "b": 17.28, "gamma": 90.0}}}, "values": {"mean_surface_energy_J_per_m2": 0.84, "work_function_eV": [3.81, 3.43], "mean_tensile_surface_stress_averaged_over_directions_N_per_m": 0.7, "outer_atoms_move_out_from_slab_middle_A": [{"In": -0.24}, {"Ge": -0.38}]}, "ground_state": {"method": "r²SCAN", "program": "dft", "energy_above_hull_meV_per_atom": 0, "magnetic_order": "none"}, "notes_on_the_results": {"notes": ["Another cut of this face gives 0.82 J/m².", "The remaining notes are on the crystal's structure and ground state.", "Learned potentials relaxed some other structures of this formula and put them higher, and DFT didn't calculate them, so one may still be lower."]}, "run_times": {"this_property": ["The learned potential PET-OMat, first guess at the structure, which DFT may not use (10 atoms): 13 s on 4 vCPUs (AMD EPYC).", "The learned potential PET-OMat, screening and relaxations of candidate slabs, 3 runs (at most 112 atoms): from 39 s (1 face) to 3.7 min (11 faces) on 16 vCPUs (AMD EPYC), summing to 5.2 min.", "r²SCAN relaxation in a fixed cell, 6 runs (cell with vacuum): from 58 s (20 atoms, 45 k-points, 4 steps) to 4.1 min (60 atoms, 18 k-points, 6 steps) on 16 vCPUs (AMD EPYC), summing to 11 min.", "r²SCAN single point, 11 runs: from 16 s (10 atoms, 819 k-points) to 3.8 min (20 atoms, 494 k-points) on 16 vCPUs (AMD EPYC), summing to 16 min.", "Together these used 8.6 vCPU-hours.", "These runs were for 6 cuts of its faces together."]}}